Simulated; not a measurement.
{"formula": "Nb2CAs", "space_group": "P6_3/mmc", "property": "the elastic constants, and the bulk, shear and Young's moduli", "method": {"name": "small strains, starting from the crystal as relaxed in r²SCAN", "program": "VASP 6.6.1", "run_in": "r²SCAN", "as_run": ["VASP strained the relaxed crystal, in r²SCAN."], "in_general": "The cell is strained slightly along each independent direction, its atoms are relaxed, and the elastic constants are read from the stresses, in the ground state's own method and magnetic order. The moduli are Hill's means for a dense polycrystal at 0 K. They say how a perfect crystal gives at first, and nothing of when it yields or breaks. Our DFT code, VASP or ABINIT gives the forces and stresses, and our own scripts fit the constants to them. Outside our DFT code they also relax the atoms, and they correct VASP's stress for its cutoff."}, "notes": ["VASP strained the relaxed crystal, in r²SCAN."], "structure": {"cell": {"a": 3.343, "c": 11.882}, "sites": [["Nb", "4f", "1/3", "2/3", 0.5943], ["C", "2a", 0, 0, 0], ["As", "2c", "1/3", "2/3", 0.25]], "relaxed_in": "r²SCAN", "starting_structure": "a calculated one from the Materials Project"}, "values": {"bulk_modulus_in_GPa": 216, "shear_modulus_in_GPa": 130, "Young's_modulus_in_GPa": 325}, "notes_on_the_results": {"notes": ["Elastic constants in GPa (atoms relaxed under strains of about 2%, x along a and y in the plane of a and b): C₁₁ = 350, C₁₂ = 120, C₁₃ = 160, C₃₃ = 373, C₄₄ = 170.", "A polycrystal, by Hill's mean: bulk modulus 216 GPa, shear modulus 130 GPa, Young's modulus 325 GPa, Poisson's ratio 0.25."]}, "run_times": {"this_calculation": ["The learned potential PET-OMat, finite-difference Hessian to precondition DFT's relaxation, 4 runs (8 atoms): 11 to 13 s each on 4 vCPUs (AMD EPYC), summing to 47 s.", "VASP, r²SCAN relaxation in a fixed cell for the elastic constants, 2 runs (8 atoms, 2,400 k-points): 4.9 min (2 steps) and 8.0 min (3 steps) on 16 vCPUs (Intel Xeon).", "VASP, r²SCAN relaxation in a fixed cell for the elastic constants, 2 runs (8 atoms, 2,400 k-points, 3 steps): 22 to 27 min each on 32 vCPUs.", "Together these used 30 vCPU-hours."]}}